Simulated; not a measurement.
{"fragment": "Ni(CH2CHCH2)(CH2CHCH)", "formula": "NiC6H9", "face": "NiSi₂(111)", "about": "Part of a network of reactions for the thermal atomic layer deposition of NiSi2 on itself. The slab was cut from the crystal at rev-vdW-DF2's lattice (a = 5.437 Å), and is 10.9 Å thick, with its lowest 50% of atoms held and Si outermost. In rev-vdW-DF2 it had the lowest surface energy of 18 endings of 9 low-index faces that aren't polar, each in its smallest cell, at chemical potentials midway between those of the film's equilibria with its two neighbouring solids. In rev-vdW-DF2's tests of this slab with Cl, CO and an adatom, a finer k-mesh than the energies' moved an energy of adsorption by up to 0.02 eV (2.5%), a wider cell (where the site was the same) by 0.009 eV (1.1%), and more held layers by 0.01 eV (1.2%), where the percentages are of those energies' mean size.", "method": "Plane-wave PAW DFT. rev-vdW-DF2 made the structures and vibrations, from starts that learned potentials proposed, and r²SCAN+rVV10, optB88-vdW and RPBE are single points on those structures. optB88-vdW is close kin to rev-vdW-DF2, so their agreement shows little, and RPBE has no dispersion, so it binds large fragments too weakly. A star marks what is adsorbed. Each fragment is alone in its cell on a clean face, where a film that grows is crowded and rough. Energies are electronic, with no zero-point energy unless they say so. The slab is Ni36Si72, with its lowest 54 atoms held, in a cell of 1.15 nm² by 27.5 Å, with a dipole correction. Its k-mesh is 2×2 shifted for structures and 3×3 shifted for energies, which are extrapolated from a Gaussian smearing of 0.2 eV. Each energy had a search for lower electronic states. rev-vdW-DF2's also tested for a magnet, and the other methods have spin only where it found one. Free molecules and solids were relaxed in rev-vdW-DF2 too, in cells and meshes of their own, and each method has one cutoff for them and the slab. Atoms count as bonded within 1.22 times the sum of their covalent radii plus 0.1 Å, and hollows of different stacking aren't told apart. Wavenumbers are with the slab held still, so by the reduced mass the stretch of a bond to one of its atoms is too low, by up to about half where that atom is much the lighter.", "search": "The learned potential PET-MAD relaxed 112 starts, which were made by docking it at random sites. It then tried 96 changes to the lowest. Another learned potential relaxed 144 more starts. DFT relaxed 4 of the proposed structures.", "known_errors": ["Against 9 binding energies of H, O and small molecules on Ru, Rh and Ir, derived from measurements, the mean absolute error was 0.33 eV (29% of the mean size) in rev-vdW-DF2, 0.49 (43%) in r²SCAN+rVV10, 0.33 (29%) in optB88-vdW and 0.29 (25%) in RPBE. In rev-vdW-DF2, all of them were too strong. RPBE's error is mostly that of NH₃ and two alkanes, which it binds too weakly or not at all. In rev-vdW-DF2, 7 differences between them of over 0.2 eV (0.61 on average) were 25% off, and 100% had the right sign. So rev-vdW-DF2 missed our pass mark (0.2 eV and 25%, with differences under 50% off and 85% right in sign). Trends between faces are barely tested. No measured case had a halogen, a precursor or a large ligand, or was on Mo or a compound.", "In all 26 whole reactions that were checked against tabulated enthalpies (of metal halides, carbonyls and RuO₄), all four methods put the way from the gaseous precursor to the film too far uphill, by a mean 1.6 to 1.9 eV a molecule (47% to 57% of the mean size). Their spread doesn't show this error, and how it's shared among the steps is unknown.", "A random 75 early fragments were searched again, about three times as hard and from another seed. In rev-vdW-DF2 that found a state over 0.1 eV lower (3% of a mean formation energy) in 6 of them, by at most 0.8 eV. The larger ones among them had had about 50 to 65 starts on PET-MAD, where later ones have 112."], "first_starts_that_became_something_else_on_PET-MAD": {"Ni(CH2CHCH)* + CH2CHCH2*": 4, "Ni(CH2CHCH2)* + CH2CHCH*": 1, "Ni(CH2CHCH2CHCHCH2)*": 1}, "formation_energy_eV": {"reaction": "Ni(solid) + 6 CH4(g) → Ni(CH2CHCH2)(CH2CHCH)* + 7.5 H2(g)", "rev-vdW-DF2": 4.86, "r²SCAN+rVV10": 5.3, "optB88-vdW": 4.75, "RPBE": 6.64, "range": "1.89 eV, 35% of their mean size (0.55 eV without RPBE)", "signs": "agree"}, "in_rev-vdW-DF2": {"bonded": "Ni to 1 Ni and 2 Si; C to 1 Si (×3)", "bonds_to_the_slab_Å": {"Ni1–Si(s)": [2.26, 2.78], "Ni1–Ni(s)": [2.58], "C2–Si(s)": [1.93], "C10–Si(s)": [1.87], "C14–Si(s)": [1.93]}, "own_bonds_Å": {"Ni1–C5": 2.04, "C2–C5": 1.5, "Ni1–C7": 2.01, "C5–C7": 1.41, "Ni1–C10": 2.04, "Ni1–C12": 2.21, "C10–C12": 1.39, "C12–C14": 1.52}, "bader_charge_e": -1.86, "bader_charges_e": {"Ni1": 0.24, "C2": -0.61, "C5": -0.1, "C7": -0.13, "C10": -0.8, "C12": -0.06, "C14": -0.61}, "work_function_eV": {"clean": 4.74, "with_it": 4.1}, "d_band_centre_of_the_bonded_atoms_when_clean_eV": -2.67, "largest_move_of_a_slab_atom_Å": 0.18, "poses_and_their_eV_above_it_on_the_structures_mesh": [["Ni to 1 Ni and 2 Si; C to 1 Si (×3)", 0.0], ["Ni to 1 Ni and 2 Si; C to 1 Si (×3)", 0.11], ["Ni to 1 Ni and 2 Si; C to 1 Si (×3)", 0.17], ["Ni to 1 Ni and 1 Si; C to 1 Si (×3)", 0.26]], "structure_Å": "Ni1 0.00 0.00 1.63; C2 2.47 -1.27 1.99; H3 2.81 -0.32 2.41; H4 3.16 -2.06 2.34; C5 1.05 -1.58 2.37; H6 0.66 -2.55 2.04; C7 0.35 -0.90 3.39; H8 -0.55 -1.33 3.81; H9 0.87 -0.17 4.02; C10 0.21 2.03 1.79; H11 1.05 2.10 2.50; C12 -1.03 1.80 2.39; H13 -1.00 1.75 3.49; C14 -2.46 2.03 1.91; H15 -3.12 1.28 2.38; H16 -2.77 3.01 2.34; Ni(s) 0.78 -0.07 -0.83; Si(s) 0.69 2.14 -0.01; Si(s) -1.10 -1.20 0.06; Si(s) 2.67 -1.20 0.06; Si(s) -2.94 2.09 0.05"}, "run_times": ["a search for a fragment's poses with the learned potential PET-MAD (124 atoms): 1,096 s on 16 vCPUs (AMD EPYC).", "relaxations with a learned potential, and not DFT (124 atoms): 21 s on one shared H100.", "rev-vdW-DF2 relaxation of a slab, 5 runs (108 to 124 atoms): 33 to 202 s each on 16 vCPUs (AMD EPYC).", "rev-vdW-DF2 single point on a slab, with a search for lower electronic states, 3 runs (108 to 124 atoms): 26 to 314 s each on 16 vCPUs (AMD EPYC).", "r²SCAN+rVV10 single point on a slab, with a search for lower electronic states, 2 runs (108 to 124 atoms): 128 to 624 s each on 16 vCPUs (AMD EPYC, Intel Xeon).", "optB88-vdW single point on a slab, with a search for lower electronic states, 2 runs (108 to 124 atoms): 47 to 52 s each on 16 vCPUs (AMD EPYC).", "RPBE single point on a slab, with a search for lower electronic states, 2 runs (108 to 124 atoms): 43 to 45 s each on 16 vCPUs (AMD EPYC).", "rev-vdW-DF2 force constants of an adsorbate by finite differences in the DFT code, 3 runs (124 atoms): 544 to 1,550 s each on 16 vCPUs (AMD EPYC, Intel Xeon)."]}